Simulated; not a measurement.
{"formula": "Zn2Te3O8", "space_group": "C2/c", "property": "the electronic and static permittivities, Born charges and optical vibrations at Γ", "method": {"name": "the dielectric response, starting from the crystal as relaxed in PBE", "program": "our DFT code", "run_in": "PBE", "as_run": ["Our DFT code calculated the response to a field and the vibrations at Γ by perturbation theory in PBE, for the relaxed crystal. The k-mesh may be coarse for the vibrations. It wasn't refined further, since a small error in their forces would change the static permittivity by under 4%."], "by_quantity": ["birefringence: PBE, of the electrons alone, at long wavelengths; in size", "refractive index: PBE, of the electrons alone, at long wavelengths"], "in_general": "Perturbation theory gives the electronic permittivity and, except in most magnets, the Born charges. Where it can't take the ground state's functional, another stands in. Harmonic vibrations give the ions' part. Against measurements, r²SCAN's electronic permittivity was typically 5% off (HSE06's 2%), at worst 31% high or 66% low, and the top frequency 3%. Across 120 crystals, r²SCAN's static permittivity was typically 4% off below 20, and 21% above. Our DFT code gives the electrons' response and force constants. A repeat uses VASP. Our own scripts take slopes where runs give only forces or Berry phases, impose symmetry and sum rules, find the modes, and apply Gonze and Lee's formulas."}, "notes": ["Our DFT code calculated the response to a field and the vibrations at Γ by perturbation theory in PBE, for the relaxed crystal. The k-mesh may be coarse for the vibrations. It wasn't refined further, since a small error in their forces would change the static permittivity by under 4%."], "structure": {"cell": {"a": 12.918, "b": 5.29, "c": 12.112, "beta": 100.03}, "sites": [["Zn", "8f", 0.2264, 0.2249, 0.3393], ["Te", "4e", 0, 0.8806, 0.25], ["Te", "8f", 0.1389, 0.2026, 0.0543], ["O", "8f", 0.0818, 0.0998, 0.3549], ["O", "8f", 0.1137, 0.0973, 0.6427], ["O", "8f", 0.1966, 0.3952, 0.1846], ["O", "8f", 0.2339, 0.5197, 0.4582]], "relaxed_in": "PBE", "starting_structure": "a measured one from the Crystallography Open Database"}, "values": {"electronic_permittivity": 4.31, "static_permittivity": 19.2, "refractive_index": 2.075, "birefringence": 0.296, "lowest_optical_vibration_at_Γ_in_cm⁻¹": 43, "highest_vibration_at_Γ_without_the_longitudinal_shift_in_cm⁻¹": 704, "highest_vibration_at_Γ_with_the_longitudinal_shift_in_cm⁻¹": 718}, "notes_on_the_results": {"notes": ["Electronic permittivity ε∞, with the ions held: 3.83 along b, and from 4.02 to 5.07 in the plane of a and c, with a mean of 4.31. Well below the gap and above the vibrations, the mean gives a refractive index of 2.075, and the birefringence is 0.296.", "Born charges in e, as means over directions, with their range over an element's sites: Zn +2.48, Te +3.79 to +3.80, O −2.33 to −1.86.", "Static permittivity, with the ions free and the cell held: 9.59 along b, and from 13.2 to 34.7 in the plane of a and c, with a mean of 19.2. Of the 14.9 that the ions add to the mean, 3.68 comes from the vibration at 188 cm⁻¹ (kinetic energy 53% O, 25% Zn and 22% Te), 2.30 from that at 123 cm⁻¹ (46% Te, 28% O and 26% Zn) and 1.96 from that at 144 cm⁻¹ (50% O, 36% Te and 13% Zn). The lowest vibration that adds 0.1 or more is at 97 cm⁻¹ (43% Zn, 42% Te and 15% O), and adds 0.39. The polar vibrations' mean frequency, weighted by what each adds and taken over inverse squares, is 155 cm⁻¹.", "Optical vibrations at Γ, without the longitudinal shift, run from 43 to 704 cm⁻¹, and number 75. The lowest one's kinetic energy is 54% Te, 25% Zn and 21% O, and the highest one's 90% O. With the field that a long polar wave brings, the highest frequency in any direction is 718 cm⁻¹."]}, "run_times": {"this_calculation": ["Our DFT code, PBE DFPT Γ-point phonons, permittivity and Born charges with their ground state (26 atoms, 24 k-points, 96-point k-mesh for the field's response in a reduced basis): 5.4 min on 16 vCPUs (AMD EPYC)."]}}